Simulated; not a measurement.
{"formula": "Cu6IrO8Cl", "space_group": "Fm-3m", "property": "relaxed structure and formation energy", "method": {"name": "r²SCAN", "program": "dft", "known_error": "On oxides and halides in our tests, it missed measured formation enthalpies by 0.07 eV per atom and volumes by 1% on average. Its competing phases and elements may have used any of our builds. Put on one zero, their energies agreed within 0.13 meV per atom in nine of ten, but about one magnetic run in fifty ended in another state."}, "notes": ["A learned potential took the relaxation's first steps, and DFT finished it. No distortion of lower symmetry was looked for, except any that an order of spins or orbitals brings, so the crystal may be unstable against one.", "The values with spin–orbit coupling rest on a further run, with no atom moved and the spins started along c. All the others leave it out.", "The hull is built from a list of measured and predicted phases of these elements, in the same method. Most of those were relaxed by a learned potential and then loosely by DFT, which in a few left the potential's cell as it was.", "In our tests the cohesive energies of 22 transition metals missed by 0.4 eV per atom on average, and a compound carries its elements' errors in proportion.", "The formation energy is relative to fcc Cu, fcc Ir, O₂ molecules and Cl₂ molecules.", "Our list of phases has no other structure of this formula, so none was compared.", "r²SCAN binds monovalent Cu in oxides too weakly against divalent Cu and the metal, by about 0.1 eV for each Cu atom in our test against measurement. So it makes Cu₂O unstable against CuO and Cu, though the real one is stable.", "Its gap is called direct or indirect in the zone of the magnetic cell, which is twice as large as the crystal's primitive cell and folds its bands.", "r²SCAN can choose the wrong magnetic order, or give one to a crystal that really has none."], "caution": "Some of these results are doubtful; see the notes after them.", "values": {"formation_energy_eV_per_atom": -0.797, "energy_above_hull_meV_per_atom": 0, "cohesive_energy_eV_per_atom": 4.2, "band_gap_eV": 0.44, "gap_is_direct": false, "least_direct_gap_eV": 0.45, "density_g_per_cm3": 6.61, "volume_Å3_per_atom": 11.56, "magnetic_order": "antiferromagnetic", "kind_of_order_is_decided_in_this_method": true, "net_moment_μB_per_formula_unit": 0.0, "formation_energy_with_spin_orbit_eV_per_atom": -0.805, "band_gap_with_spin_orbit_eV": 0.42, "dimensions_of_bonding": 3, "is_polar": false, "nearest_neighbours_Å": {"Cu–O": 1.91, "Ir–O": 2.12, "Cu–Cl": 3.2}, "neighbours": {"Cu": "4 O at 1.91 Å, 2 Ir at 3.20 Å, 8 Cu at 3.20 Å and 2 Cl at 3.20 Å", "Ir": "8 O at 2.12 Å [IrO₈ cube]", "O": "3 Cu at 1.91 Å and 1 Ir at 2.12 Å", "Cl": "12 Cu at 3.20 Å"}, "lowest_mixture_of_other_formulas": [{"formula": "CuO", "space_group": "C2/c", "share_of_atoms": 0.417, "formation_energy_eV_per_atom": -0.771, "structure_is_from": "the Materials Project"}, {"formula": "Cu7O8Cl", "space_group": "Fm-3m", "share_of_atoms": 0.333, "formation_energy_eV_per_atom": -0.733, "structure_is_by_analogy": true}, {"formula": "IrO2", "space_group": "P4_2/mnm", "share_of_atoms": 0.188, "formation_energy_eV_per_atom": -0.949, "structure_is_from": "the Materials Project"}, {"formula": "CuCl2", "space_group": "C2/m", "share_of_atoms": 0.062, "formation_energy_eV_per_atom": -0.755, "structure_is_from": "the Materials Project"}], "energy_above_that_mixture_meV_per_atom": -6}, "structure": {"cell": {"a": 9.045}, "sites": [["Cu", "24d", 0, 0.25, 0.25], ["Ir", "4a", 0, 0, 0], ["O", "32f", 0.1352, 0.1352, 0.1352], ["Cl", "4b", 0.5, 0.5, 0.5]], "relaxed_in": "r²SCAN", "before_relaxation": {"source": "a calculated one, made by putting other elements into a structure from the Materials Project or the Crystallography Open Database and relaxing it with the learned potential PET-OMat", "space_group": "Fm-3m", "cell": {"a": 9.14}, "sites": [["Cu", "24d", 0, 0.25, 0.25], ["Ir", "4a", 0, 0, 0], ["O", "32f", 0.1354, 0.1354, 0.1354], ["Cl", "4b", 0.5, 0.5, 0.5]]}}, "notes_on_the_results": {"notes": ["Through its 4 O and 2 Cl, Cu shares edges with 8 Cu and 2 Ir, and corners with 14 Cu (Cu–Cl–Cu 90 to 180°). Through its 8 O, Ir shares edges with 12 Cu.", "The relaxed crystal is itself among the listed phases, one from our own calculations.", "In its magnetic order, a distortion shifts atoms by up to 0.04 Å, which is averaged out in the structure that is given.", "Spin–orbit coupling changes the gap by at most a third, and on average narrows the direct gaps by under a third of the least one, so the bands are taken not to be inverted by it. Its band edges weren't searched for again with spin–orbit coupling, so its gap with that may be too wide.", "Without a U, the gap in r²SCAN of a compound with moments on an open d shell can be several times too narrow."]}, "run_times": {"relaxation_and_ground_state": ["r²SCAN single point, 6 runs (16 atoms): from 13 s (6×6×6 k-mesh, light settings) to 46 s (6×6×6 k-mesh, spin-polarised, light settings) on 4 vCPUs (Intel Xeon), summing to 3.0 min.", "r²SCAN single point, 13 runs (32 atoms, 108 k-points, spin-polarised, light settings): 7 to 58 s each on 16 vCPUs, summing to 6.5 min.", "r²SCAN relaxation, 12 runs (spin-polarised): from 10 s (16 atoms, 6×6×6 k-mesh, 2 steps) to 92 s (32 atoms, 96 k-points, 5 steps) on 16 vCPUs, summing to 7.6 min.", "r²SCAN single point with band energies, 3 runs (32 atoms, spin-polarised): from 19 s (36 k-points, bands at 12 k-points) to 51 s (96 k-points, bands at 16 k-points) on 16 vCPUs, summing to 1.7 min.", "r²SCAN+SOC single point with band energies (32 atoms, 36 k-points, bands at 12 k-points): 64 s on 16 vCPUs (Intel Xeon).", "Together these used 4.7 vCPU-hours."]}}